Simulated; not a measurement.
{"conductor": "HfSi2 (C49)", "space_group": "Cmcm (63)", "shape": "a free-standing wire along [100]", "atoms_in_the_bare_cut's_repeat": "HfSi3", "nominal_diameter_nm_at_r²SCAN's_lattice": 0.47, "series": ["The wires of HfSi2 (C49) along [100]"], "about": "The ballistic conductance counts the channels that are open along the current, with the atoms at rest. It's the most that this perfect periodic structure could pass, with ideal contacts, and isn't a resistivity: a real line conducts far less once it's longer than a mean free path, and roughness can scatter its surface's states most.", "method": "Plane-wave PAW DFT in VASP, in r²SCAN, PBEsol and RPBE, at 450 eV, with the datasets Si and Hf_pv, about 11 Å of vacuum and no dipole correction. The structure is r²SCAN's, and in PBEsol and RPBE it's scaled evenly to that method's own bulk volume, without being relaxed again. The self-consistent run, which gives the work function, has a Gaussian smearing of 0.06 eV, and k-points that span 60 Å or more. In its fixed potential we took the bands and their slopes at 81 k-points in r²SCAN, on a mesh that is 10 times as fine near the Fermi level. Our own script then continued each level linearly across its cell of that mesh, found the chemical potential at 300 K, and averaged the number of open channels over the electrons' energies. The bulk's values are calculated likewise, along the same direction. The nominal diameter and cross-section are those of a cylinder that holds the conductor's atoms at the bulk's mean volume for an atom. The excess energy is at 0 K, over as much of the bulk crystal as its atoms make, with the rest as diamond Si. That is a lower bound, as the conductor may form a richer compound before it can stand beside that element. 1 fΩ m² is 10⁻¹⁵ Ω m², and one quantum is 77.5 µS.", "structure_found_by": "Of the round cuts of about this diameter through the crystal, we took the one that breaks the fewest bonds for its girth and keeps near the formula, by a count of bonds and not by DFT. It keeps r²SCAN's bulk lattice along its axis, in the shortest repeat. PBEsol relaxed all its atoms, both as cut and from a shaken start with no symmetry. The shaken one ended no lower, to within 4 meV, so r²SCAN then relaxed the other. Longer repeats and other packings weren't searched, so it needn't be the lowest form, and a real wire might reconstruct or break up. r²SCAN's relaxation has 0.1 eV of smearing, and k-points that span 80 Å or more. With those it also tried a start with parallel moments. The cell is 0.125 eV lower with moments, so it was relaxed again with them, and the other methods start from those. Each method's final run also started from larger moments, whose state is taken, with no further relaxation, if it's over 3 meV lower. r²SCAN was also searched again with its final run's settings, from parallel and mixed moments, and the lowest settled state is taken if it's over 3 meV lower, in that method alone and with no further relaxation. Another magnetic order may be lower still.", "tests": "Our sums gave free electrons' exact conductance within 1% in one, two and three dimensions, but they can miscount at a node or a small gap, usually upwards, unless the mesh there is very fine. Several metals' bulk conductances are within about 1% of those that a second code, our DFT code, gave by another method, and CoSi's and CuAl2's within 3%. A finer mesh moved most tested bulks' by at most about 1%. In six wires, of Cu, Ru, Mo, NiAl, CoSi and NbAs, a cutoff of 600 eV, 5 Å more vacuum or denser k-points in the self-consistent run moved r²SCAN's conductance by at most 1.3%, its excess energy by 0.2% and its work function by 0.09 eV (2%). Two other settings matter more. ", "lab_check": "The conductance hasn't been checked against measurements. The work functions missed our check, on 24 clean faces of ten elements, in films of 1.5 nm or more, against Derry, Kern and Worth's recommended values (as arXiv:1902.07811 quotes them). On average r²SCAN's were 0.28 eV (5.9%) off, PBEsol's 0.20 eV (4.2%) and RPBE's 0.41 eV (8.7%), mostly too low, where our mark was 5%. Their changes between faces were 38 to 43% off, against a mark of 35%, though about 89% had the right sign.", "doubts": ["Some of these results are doubtful; see the notes after them."], "results": {"r²SCAN": {"ballistic_conductance_along": {"[100]": {"in_quanta_of_2e2_over_h": 2.0, "per_area_of_the_cross_section_per_fOhm_m2": 0.876, "the_bulk's_per_fOhm_m2": 0.365, "over_the_bulk's": 2.4, "quanta_with_the_chemical_potential_shifted_by_eV": {"-0.2": 3.11, "-0.1": 2.04, "+0.1": 1.95, "+0.2": 1.38}, "percent_in_the_up_spin": 50, "conductivity_over_the_bulk's_if_all_states_had_one_lifetime": 3.01}}, "density_of_states_at_the_chemical_potential_per_eV_and_atom_of_the_conductor": 0.429, "the_bulk's_density_of_states": 0.216, "work_function_eV": 4.43, "excess_energy_eV_per_atom": 1.857, "excess_energy_per_nominal_surface_J_m2": 2.18, "moments_in_the_atoms'_spheres_muB": {"least": 0.03, "most": 0.41, "sum": 0.5}}, "PBEsol": {"lengths_scaled_by": 0.9942, "ballistic_conductance_along": {"[100]": {"in_quanta_of_2e2_over_h": 2.05, "per_area_of_the_cross_section_per_fOhm_m2": 0.909, "the_bulk's_per_fOhm_m2": 0.375, "over_the_bulk's": 2.42, "quanta_with_the_chemical_potential_shifted_by_eV": {"-0.2": 3.83, "-0.1": 2.92, "+0.1": 2.06, "+0.2": 2.42}, "percent_in_the_up_spin": 51, "conductivity_over_the_bulk's_if_all_states_had_one_lifetime": 3.0}}, "density_of_states_at_the_chemical_potential_per_eV_and_atom_of_the_conductor": 0.471, "the_bulk's_density_of_states": 0.227, "work_function_eV": 4.31, "excess_energy_eV_per_atom": 1.928, "excess_energy_per_nominal_surface_J_m2": 2.29, "moments_in_the_atoms'_spheres_muB": {"least": 0.03, "most": 0.36, "sum": 0.45}}, "RPBE": {"lengths_scaled_by": 1.0101, "ballistic_conductance_along": {"[100]": {"in_quanta_of_2e2_over_h": 2.02, "per_area_of_the_cross_section_per_fOhm_m2": 0.867, "the_bulk's_per_fOhm_m2": 0.379, "over_the_bulk's": 2.28, "quanta_with_the_chemical_potential_shifted_by_eV": {"-0.2": 3.94, "-0.1": 2.6, "+0.1": 1.92, "+0.2": 1.54}, "percent_in_the_up_spin": 51, "conductivity_over_the_bulk's_if_all_states_had_one_lifetime": 2.81}}, "density_of_states_at_the_chemical_potential_per_eV_and_atom_of_the_conductor": 0.483, "the_bulk's_density_of_states": 0.244, "work_function_eV": 4.23, "excess_energy_eV_per_atom": 1.612, "excess_energy_per_nominal_surface_J_m2": 1.86, "moments_in_the_atoms'_spheres_muB": {"least": 0.03, "most": 0.37, "sum": 0.46}}, "PBEsol+SOC": {"no_result": "It's magnetic in PBEsol, and we added spin–orbit coupling only where there are no moments."}}, "agreement_on_the_conductance_per_area": {"[100]": {"range_across_methods_as_percent_of_their_mean": 5, "it_is": "above the bulk's in every method"}}, "inside_the_wire": {"about": "In r²SCAN. The shares of the conductance along [100] weigh each state by its projections on the atoms' spheres, which favour d orbitals.", "a_bond_joins_atoms_of_the_ideal_cut_within_A": 3.23, "percent_of_the_bulk's_bonds_lost": 53, "mean_change_in_a_bond's_length_percent": -6.9, "widest_distance_across_between_nuclei_A": 2.8, "percent_of_atoms_that_lost_a_bond": 100, "percent_of_the_conductance_on_those": 100}, "structure_in_r²SCAN": {"repeat_A": [[3.6583, 0.0, 0.0]], "currents'_directions": {"[100]": [1.0, 0.0, 0.0]}, "atoms_A": [["Si", 1.829, 3.7, 6.578], ["Si", 0.0, 2.321, 7.133], ["Hf", 0.0, 3.7, 4.789], ["Si", 0.0, 5.079, 7.134]], "their_moments_muB": [0.02, 0.02, 0.39, 0.02]}, "notes_on_the_results": {"doubts": ["It has moments in r²SCAN, unlike the bulk in these runs. r²SCAN tends to overestimate a metal's moments, so they may be too large or spurious."]}, "run_times": ["r²SCAN relaxation of a bulk crystal, in VASP, 4 runs (2 to 6 atoms): 14 to 372 s each on 16 vCPUs (AMD EPYC, Intel Xeon).", "r²SCAN bands of a bulk crystal, in VASP (6 atoms): 3,902 s on 32 vCPUs (Intel Xeon).", "PBEsol relaxation of a bulk crystal, in VASP, 4 runs (2 to 6 atoms): 5 to 197 s each on 16 vCPUs (Intel Xeon).", "PBEsol bands of a bulk crystal, in VASP (6 atoms): 1,772 s on 32 vCPUs (Intel Xeon).", "RPBE relaxation of a bulk crystal, in VASP, 4 runs (2 to 6 atoms): 10 to 312 s each on 16 vCPUs (AMD EPYC, Intel Xeon).", "RPBE bands of a bulk crystal, in VASP (6 atoms): 1,816 s on 32 vCPUs (AMD EPYC).", "PBEsol bands with spin–orbit coupling of a bulk crystal, in VASP (6 atoms): 18,335 s on 32 vCPUs (AMD EPYC).", "PBEsol relaxation of a wire, in VASP, 2 runs (4 atoms): 74 to 77 s each on 16 vCPUs (AMD EPYC, Intel Xeon).", "r²SCAN relaxation of a wire, in VASP, 2 runs (4 atoms): 122 to 267 s each on 16 vCPUs (AMD EPYC).", "r²SCAN single point of a wire, in VASP, 3 runs (4 atoms): 233 to 551 s each on 16 vCPUs (AMD EPYC).", "r²SCAN bands of a wire, in VASP (4 atoms): 655 s on 16 vCPUs (AMD EPYC).", "r²SCAN single point of a bulk crystal, in VASP, 2 runs (2 to 6 atoms): 27 to 751 s each on 16 vCPUs (AMD EPYC, Intel Xeon).", "PBEsol bands of a wire, in VASP (4 atoms): 205 s on 16 vCPUs (AMD EPYC).", "PBEsol single point of a wire, in VASP (4 atoms): 68 s on 16 vCPUs (AMD EPYC).", "PBEsol single point of a bulk crystal, in VASP, 2 runs (2 to 6 atoms): 9 to 313 s each on 16 vCPUs (AMD EPYC, Intel Xeon).", "RPBE bands of a wire, in VASP (4 atoms): 178 s on 16 vCPUs (AMD EPYC).", "RPBE single point of a wire, in VASP (4 atoms): 34 s on 16 vCPUs (AMD EPYC).", "RPBE single point of a bulk crystal, in VASP, 2 runs (2 to 6 atoms): 9 to 207 s each on 16 vCPUs (AMD EPYC)."]}